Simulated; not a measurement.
{"material": "ZnO with Be on 25% of the cation sites, as a (0001) film at +2% biaxial strain", "wanted": "its permittivity, stiffness and piezoelectric constants", "series": ["ZnO with n Be on cation sites, in a cell of 48 formula units, as a film at +2% strain: the number n changes", "ZnO with 12 Be on cation sites, in a cell of 48 formula units, as a film: the strain changes", "ZnO with 12 X on cation sites, in a cell of 48 formula units, as a film at +2% strain: the element X changes"], "method": "Plane-wave PAW DFT in our DFT code, at 0 K, in a neutral periodic cell of 48 formula units, Zn36Be12O48, with a smooth cutoff centred at 570 eV (510 in HSE06). Structures were searched with the learned potential PET-MAD, and relaxed on the forces of r²SCAN+rVV10. The cations are in one fixed quasi-random arrangement. The film is a bulk cell with no surfaces, whose plane is held at this strain from the same composition's stress-free wurtzite phase (positive is tensile). Its height is free. Values in r²SCAN, PBEsol and LDA are each relaxed again in that functional, on its own lattice. Gaps are between the last filled and the first empty level on four k-points that include Γ, after a search for lower electronic states, and HSE06's are on the r²SCAN+rVV10 structures. Optical permittivities and Born charges are by perturbation theory, on k-points that our DFT code refines. The ions' harmonic response, the stiffness and the Berry phases are by finite differences on a shifted 2×2×2 k-mesh.", "definitions": "Permittivities are relative and at fixed strain, stiffnesses are at fixed field, and piezoelectric constants are the proper ones. All are those of one domain, with no part from moving walls, hopping defects or a change of phase. Axis 3 is c, from a cation to the anion that it bonds along c, and the tensors are averaged about it. d33f = e33/C33 and e31f = e31 − e33·C13/C33 are a clamped film's, kt² = e33²/(e33² + ε₀·ε33·C33), and the sound speed is the longitudinal one at open circuit. Stiffnesses are the slopes of the stress in the strained state, and C13 is that of σ3. The effective polar frequency is that at which one vibration with all the Born charges' strength would give the ions' part of the permittivity. The shifts are means along axis 3, for a field or a strain along it, and linearity is tested only there. Coordinations are Hoppe's effective ones.", "known_errors": ["Mean errors of r²SCAN+rVV10 against measurements at room temperature, with marks that were set beforehand: undoped wurtzites' stiffness, 5% on 15 values (mark 10%); undoped wurtzites' piezoelectric constants, 17% on 6 values (mark 20%); undoped wurtzites' static permittivity, 8% on 5 values (mark 15%); d33 in wurtzite alloys other than AlScN, 57% on 4 values (mark 30%), which misses; their gain in d33, 37% on 6 changes with doping (mark 50%); wurtzites' optical permittivity, 12% on 11 values (mark 10%) and 37% on 5 changes with doping (mark 50%), which misses.", "For ZnO and its alloys alone, the sizes were off by these amounts: static permittivity +12 to +18% (2 values); constants e +9 to +43% (3 values); constants d +71 to +122% (2 values); stiffness −19 to +14% (5 values); optical permittivity +13 to +20% (7 values).", "Most alloys' measured values are films' or resonators', and laboratories differ by up to about half, so that error may not all be the method's. Strained films, GaN's piezoelectric constants and hosts other than AlN, GaN and ZnO weren't checked against measurements.", "Against denser k-meshes, in three alloys, the semilocal permittivities, stiffnesses and e33 moved by 0.2% at most, and the shears' e by under 2%.", "In 8 polar cells VASP, along our DFT code's patterns of shifts, differed on average by 12.6% in the ions' part of ε33, 1.2% in e33 and 0.3% in C33.", "In 12 nitride alloys, the standard deviation between two or three quasi-random arrangements was 0 to 8% in e33, 1 to 12% in d33f and 0 to 5% in ε33."], "phases": {"wurtzite": {"static_permittivity_33": {"r²SCAN+rVV10": 10.06, "r²SCAN": 10.2, "PBEsol": 10.79, "LDA": 10.1}, "static_permittivity_11": {"r²SCAN+rVV10": 9.2, "r²SCAN": 9.43, "PBEsol": 9.95, "LDA": 9.28}, "optical_permittivity_33": {"r²SCAN+rVV10": 3.94, "r²SCAN": 3.91, "PBEsol": 4.41, "LDA": 4.3}, "optical_permittivity_11": {"r²SCAN+rVV10": 3.91, "r²SCAN": 3.88, "PBEsol": 4.35, "LDA": 4.25}, "e33_C_per_m2": {"r²SCAN+rVV10": 1.54, "r²SCAN": 1.47, "PBEsol": 1.44, "LDA": 1.51}, "e31_C_per_m2": {"r²SCAN+rVV10": -0.43, "r²SCAN": -0.38, "PBEsol": -0.39, "LDA": -0.45}, "e15_C_per_m2": {"r²SCAN+rVV10": -0.33, "r²SCAN": -0.29, "PBEsol": -0.31, "LDA": -0.36}, "d33f_pm_per_V": {"r²SCAN+rVV10": 7.06, "r²SCAN": 6.75, "PBEsol": 6.76, "LDA": 6.5}, "e31f_C_per_m2": {"r²SCAN+rVV10": -1.21, "r²SCAN": -1.1, "PBEsol": -1.09, "LDA": -1.19}, "thickness_coupling_kt2_percent": {"r²SCAN+rVV10": 10.9, "r²SCAN": 9.9, "PBEsol": 9.3, "LDA": 9.9}, "C33_GPa": {"r²SCAN+rVV10": 218, "r²SCAN": 217, "PBEsol": 213, "LDA": 233}, "C11_GPa": {"r²SCAN+rVV10": 230, "r²SCAN": 227, "PBEsol": 219, "LDA": 239}, "C12_GPa": {"r²SCAN+rVV10": 118, "r²SCAN": 113, "PBEsol": 109, "LDA": 122}, "C13_GPa": {"r²SCAN+rVV10": 110, "r²SCAN": 106, "PBEsol": 103, "LDA": 114}, "C44_GPa": {"r²SCAN+rVV10": 56, "r²SCAN": 56, "PBEsol": 53, "LDA": 55}, "sound_speed_along_c_km_per_s": {"r²SCAN+rVV10": 6.78, "r²SCAN": 6.75, "PBEsol": 6.66, "LDA": 6.86}, "gap_eV": {"r²SCAN+rVV10": 2.08, "r²SCAN": 2.11, "PBEsol": 1.55, "LDA": 1.68, "HSE06": 3.4}, "lattice_constants_A": {"r²SCAN+rVV10": [3.15, 4.882], "r²SCAN": [3.159, 4.898], "PBEsol": [3.154, 4.901], "LDA": [3.115, 4.845]}, "what_explains_them_in_r²SCAN+rVV10": {"c_over_a": 1.55, "mean_u": 0.3889, "least_and_most_buckling_of_a_column_A": [0.45, 0.79], "volume_per_cation_site_A3": 20.98, "density_g_per_cm3": 5.326, "by_element": {"Zn": {"coordination": 4.0, "bond_A": 1.973, "bader_charge_e": 1.29, "born_charge_11_33_e": [2.06, 2.12], "shift_against_O_pm_per_MV_per_cm": 0.37, "shift_against_O_pm_per_percent_of_strain": 1.62}, "Be": {"coordination": 3.9, "bond_A": 1.699, "bader_charge_e": 1.77, "born_charge_11_33_e": [1.96, 1.95], "shift_against_O_pm_per_MV_per_cm": 0.26, "shift_against_O_pm_per_percent_of_strain": 0.37}, "O": {"coordination": 3.4, "bond_A": 1.858, "bader_charge_e": -1.41, "born_charge_11_33_e": [-2.03, -2.07]}}, "mean_stress_in_the_plane_GPa": 5.1, "effective_polar_frequency_11_33_per_cm": [429, 404], "ions'_part_of_the_permittivity_33": {"linear": 6.11, "between fields of ±1 MV/cm": 6.12}, "with_the_ions_clamped": {"e33_C_per_m2": -0.58, "C33_GPa": 323}, "ions'_part_of_e33_C_per_m2": {"linear": 2.12, "between strains of ±0.5%": 2.12}}}}, "changes": {"from": "ZnO with Be on 25% of the cation sites, as a (0001) film at 0% biaxial strain", "the wurtzite phase's static permittivity along c": {"r²SCAN+rVV10": 0.36, "r²SCAN": 0.2, "PBEsol": 0.38, "LDA": 0.42, "methods_agree_on_the_sign": "yes"}, "the wurtzite phase's e33, in C/m²": {"r²SCAN+rVV10": 0.41, "r²SCAN": 0.46, "PBEsol": 0.38, "LDA": 0.35, "methods_agree_on_the_sign": "yes"}, "the wurtzite phase's d33 with its plane clamped, in pm/V": {"r²SCAN+rVV10": 2.59, "r²SCAN": 2.68, "PBEsol": 2.43, "LDA": 2.19, "methods_agree_on_the_sign": "yes"}, "the wurtzite phase's thickness coupling kt², in %": {"r²SCAN+rVV10": 5.4, "r²SCAN": 5.5, "PBEsol": 4.6, "LDA": 4.4, "methods_agree_on_the_sign": "yes"}, "the wurtzite phase's C33, in GPa": {"r²SCAN+rVV10": -34, "r²SCAN": -31, "PBEsol": -32, "LDA": -35, "methods_agree_on_the_sign": "yes"}}, "r²SCAN+rVV10_structure_of_the_wurtzite_phase": {"cell_A": [[9.451, 0.0, 0.0], [0.0, 10.913, 0.0], [0.0, 0.0, 9.764]], "fractional_positions": {"Zn": "0.0076 0.9877 0.9971; 0.1812 0.2444 0.9918; 0.9960 0.1730 0.2455; 0.1710 0.4256 0.2560; 0.0094 0.9964 0.4996; 0.1800 0.2482 0.5061; 0.0056 0.1633 0.7495; 0.1814 0.4196 0.7399; 0.0013 0.5048 0.0055; 0.0043 0.6722 0.2361; 0.1811 0.9113 0.2471; 0.0046 0.5054 0.4923; 0.1847 0.7488 0.4971; 0.0118 0.6710 0.7599; 0.1885 0.9130 0.7537; 0.3383 0.1634 0.2440; 0.4982 0.4239 0.2466; 0.4853 0.2532 0.5087; 0.3391 0.5044 0.9889; 0.4905 0.7544 0.0070; 0.4963 0.9076 0.2475; 0.4879 0.7470 0.4952; 0.4902 0.9179 0.7545; 0.8260 0.2487 0.0020; 0.6585 0.1770 0.2351; 0.6545 0.0050 0.4956; 0.8298 0.2538 0.4938; 0.6505 0.1716 0.7583; 0.8269 0.4180 0.7466; 0.6554 0.4912 0.0087; 0.8241 0.7528 0.0020; 0.8236 0.9146 0.2439; 0.6547 0.4972 0.4949; 0.8300 0.7494 0.4982; 0.6501 0.6546 0.7473; 0.8249 0.9161 0.7564", "Be": "0.1861 0.7518 0.0048; 0.3475 0.9999 0.0008; 0.4941 0.2408 0.9924; 0.3355 0.0050 0.5061; 0.3383 0.1666 0.7570; 0.4912 0.4110 0.7538; 0.3418 0.6573 0.2515; 0.3380 0.5034 0.5043; 0.3349 0.6660 0.7527; 0.6527 0.0059 0.0082; 0.8315 0.4262 0.2577; 0.6650 0.6596 0.2584", "O": "0.0032 0.9951 0.1998; 0.1704 0.2561 0.1942; 0.0049 0.1701 0.4488; 0.1913 0.4258 0.4622; 0.0065 0.9874 0.7038; 0.1909 0.2387 0.7101; 0.9996 0.1623 0.9519; 0.1669 0.4174 0.9416; 0.9820 0.4934 0.2075; 0.1991 0.7387 0.1798; 0.0073 0.6778 0.4378; 0.1946 0.9252 0.4515; 0.0005 0.5010 0.6941; 0.1931 0.7377 0.6965; 0.0232 0.6894 0.9649; 0.1973 0.9063 0.9571; 0.3392 0.0006 0.1656; 0.4906 0.2609 0.1599; 0.3356 0.1439 0.4419; 0.4724 0.4231 0.4461; 0.3378 0.0245 0.6798; 0.4735 0.2609 0.7077; 0.3525 0.1504 0.9320; 0.4954 0.3934 0.9260; 0.3342 0.5202 0.1883; 0.5005 0.7260 0.2099; 0.3341 0.6418 0.4239; 0.4751 0.9236 0.4496; 0.3536 0.5128 0.6885; 0.4758 0.7434 0.6991; 0.3196 0.6760 0.9253; 0.5007 0.9326 0.9574; 0.6579 0.0039 0.1770; 0.8288 0.2784 0.2038; 0.6548 0.1754 0.4362; 0.8315 0.4237 0.4278; 0.6592 0.0027 0.6942; 0.8294 0.2445 0.6960; 0.6442 0.1585 0.9608; 0.8315 0.4203 0.9447; 0.6820 0.5091 0.2111; 0.8071 0.7379 0.2034; 0.6611 0.6673 0.4284; 0.8296 0.9220 0.4453; 0.6379 0.4793 0.6968; 0.8280 0.7413 0.7015; 0.6563 0.6620 0.9460; 0.8051 0.9308 0.9582"}}, "run_times": ["one phase's search with PET-MAD, and its r²SCAN+rVV10 relaxations in our DFT code, 2 runs (96 atoms): 110 to 216 s each on 8 vCPUs (AMD EPYC, Intel Xeon).", "one phase's r²SCAN+rVV10 relaxations in our DFT code as a clamped film, with starts and steps from PET-MAD (96 atoms): 78 s on 8 vCPUs (AMD EPYC).", "r²SCAN+rVV10 relaxations and responses to fields and strains, for 1 phase, in our DFT code (96 atoms): 5,467 s on 16 vCPUs (Intel Xeon).", "the phases relaxed again in r²SCAN, in our DFT code, with steps from PET-MAD (96 atoms): 99 s on 8 vCPUs (Intel Xeon).", "r²SCAN relaxations and responses to fields and strains, for 1 phase, in our DFT code (96 atoms): 1,864 s on 16 vCPUs (AMD EPYC).", "the phases relaxed again in PBEsol, in our DFT code, with steps from PET-MAD (96 atoms): 90 s on 8 vCPUs (AMD EPYC).", "PBEsol relaxations and responses to fields and strains, for 1 phase, in our DFT code (96 atoms): 1,190 s on 16 vCPUs (AMD EPYC).", "the phases relaxed again in LDA, in our DFT code, with steps from PET-MAD (96 atoms): 177 s on 8 vCPUs (Intel Xeon).", "LDA relaxations and responses to fields and strains, for 1 phase, in our DFT code (96 atoms): 2,849 s on 16 vCPUs (Intel Xeon).", "HSE06 single points in our DFT code, with a search for lower electronic states (96 atoms): 11 s on one H100."]}